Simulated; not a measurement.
{"what": "The least recoil energy that knocks Hf off a surface, as in sputtering and in the ion step of plasma atomic layer etching", "surface": "bare monoclinic HfO₂(-111), then modified (O replaced by 2 Cl: 4 in the cell, or 3.1 per nm²)", "kick": "It's given to the Hf atom, along the outward normal.", "series": "Other records change the material, its ending, the modifier, its coverage, the kicked atoms or the angle.", "method": "Born–Oppenheimer molecular dynamics in plane-wave PAW DFT, with r²SCAN in VASP, a cutoff of 400 eV and no dipole correction. It has Γ alone, Gaussian smearing of 0.08 eV, whose free energy it follows, and the PAW files Cl, Hf_pv and O.", "search": "The kicked atoms are given one common velocity, and the rest start still, at 0 K. Velocity Verlet moves them on VASP's forces, with no thermostat and a time step that keeps each move under about 0.1 Å. As bonds stretch, the electrons are solved again from spin-polarised starts, and a lower state is taken. A trial near the threshold then goes back to about where that state became the lower. The energy that it still gains is added to the outward motion of the kicked atoms and their ligands. A trial ends once the leading atom has turned back, or has come clear, with whatever it carries, by 2.5 Å more than the covalent radii's sum and at least 4 Å, or by 0.8 Å less once it's over the whole slab and pulled by under 0.2 eV/Å. One that does neither in 1.6 ps or 700 steps, or that nears the slab's next image, counts as not leaving. One that is clear counts as leaving if it has energy to spare. That is its kinetic energy along the normal, less the binding that remains and the numerical drift of the total energy, of which a hot molecule, or one with atoms that weren't kicked, is charged only its rise's share. The binding comes from the slab and the fragment calculated apart, each neutral and as it stands. Kicks are tried until one that takes it off and one that doesn't lie within 6%. That assumes that a stronger kick never does less, which can fail where the atom runs into others or can take them with it. Where that seemed likely, a weaker kick was tried too.", "limits": "This is one site and one direction, and counts only the first flight. What leaves is taken to be neutral, and the electrons stay in their lowest state that was found. Their total spin is free to change, which a real flight may be too quick for, and would then cost more. There are no vibrations, which would spread the threshold, and no spin–orbit coupling, which would lower it for a heavy open-shell atom. It isn't the ion energy at which sputtering begins, since an ion passes on only part of its energy, and that has to be turned outwards.", "check_against_measurements": "Three thresholds in r²SCAN were checked against electron-beam damage. A threshold's largest part is the energy to free an atom, which was checked by 24 elements' cohesive energies, without zero-point or spin–orbit terms. In r²SCAN those are a mean of 0.36 eV (6%) off, and the differences between elements 0.51 eV (25%), of which 94% have the right sign. The three thresholds meet the marks that were set beforehand, and those differences miss theirs, of 20%. Neither check has a surface of this sort, so it's unchecked.", "slab": "Hf₃₆Cl₈O₆₈, over 131 Å². The slab was cut from the bulk crystal, with 3 trilayers, of which the lowest is held. Its back is bare and relaxed. The modified layer is the lowest, in r²SCAN+rVV10 in our DFT code, of those that learned potentials proposed after 9,087 trial structures. A plasma leaves a layer that is less ordered, and often thicker. Its lattice is r²SCAN+rVV10's, from our DFT code. Its free atoms were relaxed in r²SCAN in VASP, to a largest force of 0.04 eV/Å.", "threshold_in_r²SCAN": {"eV": 22.0, "between_eV": [21.38, 22.56], "found": "as the middle of those two kicks, to within 2.7%", "the_Hf_leaves_just_above_it_as": "HfO₂"}, "the_kicked_atoms": {"about": "In r²SCAN, before the kick. Bonds are judged by distance, up to 1.25 times the covalent radii's sum, but none is counted between a compound's cations, and only one for an H on a non-metal. Bader's charges scatter by about 0.1 e between like atoms.", "kicked_mass_Da": 178.5, "depth_of_the_Hf_under_the_highest_atom_Å": 2.63, "bonds_to_the_rest_Å": {"Hf–O": [1.95, 2.02, 2.03, 2.06, 2.22], "Hf–Cl": [2.71]}, "in_the_way": "Going straight, a kicked Hf would pass 2.24 Å from Cl 105. They're 2.71 Å apart at rest, and their covalent radii sum to 2.77. So it probably has to squeeze past, and the threshold may not be a measure of its bonds alone.", "Bader_charges_e": {"the_kicked_Hf": 2.56, "mean_of_the_atoms_that_hold_it": {"Cl": -0.7, "O": -1.29}}, "the_slab's_gap_on_these_k_points_eV": 3.95}, "frozen_removal_energy": {"about": "The energy to take the kicked atoms far away with every atom frozen, theirs and the slab's, as single points on the r²SCAN structure. The slab and the free atoms are each neutral, and each the lowest that a few starting spins led to. The other methods start from r²SCAN's electronic states, and only rVV10 has long-range dispersion. Nothing relaxes, so it's more than a desorption energy.", "eV": {"r²SCAN": 23.72, "r²SCAN+rVV10": 24.07, "PBEsol": 23.8, "RPBE": 21.32, "HSE06": 23.78}, "the_methods": "agree that it costs energy", "spread_eV": 2.75, "spread_%_of_r²SCAN's": 11.6, "moments_in_r²SCAN_μB": {"free Hf": 2, "the slab that is left": 4.0}}, "trials_in_r²SCAN": [{"kick_eV": 21.38, "outcome": "the Hf turned back", "after_fs": 409, "steps_calculated": 159, "highest_rise_Å": 4.71, "drift_of_the_total_energy_%_of_the_kick": 4.5}, {"kick_eV": 22.56, "outcome": "HfO₂ leaves", "after_fs": 482, "steps_calculated": 203, "highest_rise_Å": 6.71, "binding_that_remains_eV": 0.05, "spare_eV": 0.03, "gained_by_changes_of_spin_state_eV": 0.01, "drift_of_the_total_energy_%_of_the_kick": 4.3}, {"kick_eV": 23.8, "outcome": "HfO₂ leaves", "after_fs": 327, "steps_calculated": 153, "highest_rise_Å": 6.45, "binding_that_remains_eV": 0.12, "spare_eV": 0.93, "drift_of_the_total_energy_%_of_the_kick": 3.3}, {"kick_eV": 33.51, "outcome": "HfO₂ leaves", "after_fs": 156, "steps_calculated": 94, "highest_rise_Å": 6.06, "kinetic_energy_along_the_normal_eV": 10.92, "binding_that_remains_eV": 0.22, "spare_eV": 10.41, "drift_of_the_total_energy_%_of_the_kick": 1.2}], "the_slowest_flight_that_left": {"about": "In r²SCAN, after the kick of 22.56 eV. The rise, the kinetic energy and the pull are along the normal, for the centre of mass of the kicked atoms with any ligands that hung on them, less any that have broken away. Their moment is that within the PAW spheres, which hold only part of it.", "columns": ["fs", "rise_Å", "kinetic_energy_eV", "the_cell's_potential_energy_eV", "pull_back_eV_per_Å", "moment_μB"], "rows": [[10.41, 0.51, 20.64, 1.85, 5.87, 0.0], [22.27, 1.04, 17.08, 4.75, 6.98, 0.0], [35.43, 1.57, 13.46, 6.42, 6.63, 0.0], [47.62, 2.01, 10.56, 8.44, 6.56, 0.0], [64.22, 2.52, 7.11, 10.97, 7.01, 0.0], [85.56, 3.04, 4.2, 13.49, 2.51, 0.0], [109.86, 3.54, 3.48, 14.36, 2.77, 0.0], [137.34, 4.0, 1.91, 15.04, 4.16, 0.0], [183.61, 4.5, 0.84, 15.72, 0.38, 0.0], [259.21, 5.0, 0.37, 15.42, -3.25, 0.03], [321.28, 5.52, 0.5, 15.7, 1.86, 0.0], [391.73, 6.01, 0.66, 16.07, 0.4, 0.0], [456.04, 6.51, 0.56, 16.27, -0.6, 0.0]], "hardest_pull_eV_per_Å": 7.01, "at_a_rise_of_Å": 2.52, "as_HfO₂_comes_clear": {"angle_from_the_normal_deg": 62, "kinetic_energy_of_its_sideways_motion_eV": 1.52, "kinetic_energy_of_its_rotation_and_vibration_eV": 0.64, "kinetic_energy_of_the_slab_eV": 4.66, "largest_move_of_an_atom_of_the_slab_Å": 3.53}}, "least_energy_of_a_particle_that_could_give_the_kick": {"about": "By the kinematics of one elastic head-on collision, from the r²SCAN threshold. They hold only for one direct hit from behind the atom, as by an electron that has crossed a thin foil, and aren't thresholds for a plasma's ions.", "an_ion_eV": {"He": 256.0, "Ne": 60.2, "Ar": 36.8, "Kr": 25.3, "Xe": 22.5}, "an_electron_keV": 934.0}, "tests_of_the_method": {"The frozen removal energy in r²SCAN on a shifted 2×2 mesh": {"eV": 23.75, "difference_eV": 0.02, "difference_%": 0.1}}, "structure": {"about": "In Å, with atoms counted from 0.", "cell": [[11.87, 0.0, 0.0], [-4.945, 11.033, 0.0], [0.0, 0.0, 24.1]], "symbols": ["O", "O", "O", "O", "O", "O", "O", "O", "O", "Hf", "Hf", "Hf", "O", "O", "O", "Hf", "Hf", "Hf", "Hf", "Hf", "Hf", "O", "O", "O", "Hf", "Hf", "Hf", "O", "O", "O", "O", "O", "O", "O", "O", "O", "O", "O", "O", "O", "O", "O", "O", "O", "O", "Hf", "Hf", "Hf", "O", "O", "O", "Hf", "Hf", "Hf", "Hf", "Hf", "Hf", "O", "O", "O", "Hf", "Hf", "Hf", "O", "O", "O", "O", "O", "O", "O", "O", "O", "O", "O", "O", "O", "O", "O", "O", "O", "O", "Hf", "Hf", "Hf", "O", "O", "O", "Hf", "Hf", "Hf", "Hf", "Hf", "Hf", "O", "O", "O", "Hf", "Hf", "Hf", "O", "O", "O", "O", "O", "Cl", "Cl", "Cl", "Cl", "Cl", "Cl", "Cl", "Cl"], "positions": [[-3.286, 10.529, 2.0], [2.319, 6.852, 2.0], [7.924, 3.174, 2.0], [4.985, 4.093, 2.448], [10.59, 0.416, 2.448], [-0.62, 7.771, 2.448], [4.385, 0.5, 2.553], [5.045, 7.855, 2.553], [-1.22, 4.177, 2.553], [-1.768, 9.662, 2.904], [3.837, 5.984, 2.904], [9.442, 2.306, 2.904], [2.559, 4.306, 2.949], [8.164, 0.628, 2.949], [-3.046, 7.983, 2.949], [3.79, 2.556, 3.16], [4.451, 9.911, 3.16], [-1.815, 6.234, 3.16], [0.645, 3.773, 3.445], [6.25, 0.095, 3.445], [6.91, 7.45, 3.445], [1.771, 1.988, 3.136], [2.431, 9.343, 3.136], [8.036, 5.665, 3.136], [0.579, 0.316, 3.425], [1.239, 7.671, 3.425], [6.844, 3.994, 3.425], [5.826, 2.098, 3.943], [6.486, 9.454, 3.943], [0.221, 5.776, 3.943], [0.09, 9.564, 4.154], [5.695, 5.886, 4.154], [-0.571, 2.208, 4.154], [-2.697, 10.416, 4.492], [2.908, 6.738, 4.492], [8.513, 3.06, 4.492], [3.715, 2.9, 5.107], [4.403, 10.246, 5.12], [-1.877, 6.568, 5.132], [1.013, 3.85, 5.498], [6.633, 0.153, 5.495], [7.315, 7.515, 5.513], [0.232, 0.27, 5.726], [0.902, 7.648, 5.74], [6.502, 3.964, 5.724], [5.47, 2.037, 6.032], [6.175, 9.356, 6.015], [-0.14, 5.727, 6.066], [4.217, 0.427, 6.227], [4.889, 7.776, 6.184], [-1.38, 4.086, 6.268], [0.372, 9.617, 6.297], [5.978, 5.934, 6.299], [-0.283, 2.255, 6.274], [-2.684, 10.867, 6.451], [2.935, 7.198, 6.451], [8.536, 3.474, 6.482], [-1.563, 9.049, 6.54], [4.048, 5.378, 6.54], [9.673, 1.656, 6.542], [2.76, 3.812, 6.718], [8.384, 0.109, 6.724], [-2.787, 7.456, 6.789], [1.747, 1.841, 7.041], [2.472, 9.203, 7.064], [8.068, 5.471, 7.071], [1.643, 5.626, 7.256], [7.239, 1.919, 7.197], [-3.966, 9.294, 7.283], [4.428, 2.923, 7.538], [5.163, 10.181, 7.579], [-1.126, 6.55, 7.627], [0.467, 10.016, 8.332], [6.051, 6.466, 8.345], [-0.256, 2.668, 8.379], [-2.402, 10.989, 8.564], [3.261, 7.265, 8.567], [8.886, 3.4, 8.672], [2.371, 3.683, 8.819], [8.162, 0.13, 8.844], [-3.234, 7.351, 8.885], [1.516, 1.718, 9.166], [2.133, 9.047, 9.157], [7.761, 5.389, 9.127], [0.177, 0.173, 9.427], [0.897, 7.502, 9.376], [6.45, 3.846, 9.084], [2.056, 5.708, 9.409], [7.378, 2.011, 9.394], [-3.57, 9.364, 9.425], [4.488, 3.243, 9.521], [5.218, 10.461, 9.51], [-1.094, 6.976, 9.754], [5.556, 1.337, 9.265], [6.366, 8.786, 9.835], [0.132, 5.134, 9.725], [-0.717, 10.884, 9.794], [4.913, 7.169, 9.865], [-1.191, 3.677, 9.807], [-1.525, 8.948, 9.709], [4.097, 5.196, 9.831], [3.291, 1.716, 10.21], [3.945, 9.039, 10.171], [-2.359, 5.297, 10.158], [0.529, 2.71, 11.383], [4.503, 12.586, 11.036], [1.123, 10.078, 11.321], [6.693, 6.185, 11.362], [-0.889, 7.085, 12.139], [2.773, 6.763, 11.638], [-2.88, 10.403, 11.638], [1.359, 13.731, 11.657]], "held_atoms": [0, 1, 2, 3, 4, 5, 6, 7, 8, 9, 10, 11, 12, 13, 14, 15, 16, 17, 18, 19, 20, 21, 22, 23, 24, 25, 26, 27, 28, 29, 30, 31, 32, 33, 34, 35], "kicked_atoms": [91], "direction_of_the_kick": [0, 0, 1], "moves_of_over_0.2_Å_by_the_end_of_the_trial_at_22.56_eV": {"O 37": [-0.16, -0.15, -0.05], "O 48": [-0.08, -0.14, -0.18], "Hf 61": [0.15, -0.15, 0.13], "O 65": [-0.16, -0.17, -0.05], "O 69": [-0.02, -0.13, 0.16], "O 70": [0.01, 0.01, -0.21], "O 72": [-0.07, 0.23, -0.01], "O 79": [-0.31, -0.03, -0.08], "Hf 82": [-0.21, 0.18, -0.09], "O 84": [0.25, -0.14, 0.24], "O 86": [-0.17, 0.01, 0.42], "Hf 87": [-0.14, 0.06, -0.16], "Hf 90": [-0.3, 0.02, 0.34], "Hf 91": [3.32, -3.27, 6.71], "O 93": [-0.06, 0.23, 0.6], "O 94": [3.65, -1.94, 7.36], "Hf 97": [-0.02, -0.23, -0.31], "O 99": [-0.27, 0.15, 0.27], "O 100": [-0.23, 0.2, 0.22], "O 101": [-0.24, -0.17, 0.18], "O 102": [5.05, -2.95, 4.77], "Cl 104": [-0.43, -0.02, 0.14], "Cl 105": [-0.56, 0.44, 0.07], "Cl 106": [-0.2, -0.4, 0.0], "Cl 107": [-0.05, 0.26, -0.03], "Cl 108": [-0.24, 0.0, 0.07], "Cl 109": [1.66, 2.62, -1.68], "Cl 110": [-1.42, -1.36, 0.22], "Cl 111": [-2.26, 0.85, 0.54]}}, "run_times": ["r²SCAN relaxation in VASP (112 atoms): 642 s on 32 vCPUs (AMD EPYC).", "single point in VASP (r²SCAN), 7 runs (109 to 112 atoms): 160 to 2,906 s each on 32 vCPUs (AMD EPYC, Intel Xeon).", "single points of a free atom or molecule in VASP, in several spin states (r²SCAN), 4 runs (1 to 3 atoms): 144 to 712 s each on 16 vCPUs (AMD EPYC, Intel Xeon).", "a leg of a r²SCAN trajectory in VASP, 13 runs (112 atoms): 2,063 to 5,166 s each on 32 vCPUs (AMD EPYC, Intel Xeon).", "single points in VASP (r²SCAN, r²SCAN+rVV10, PBEsol, RPBE), 2 runs (111 to 112 atoms): 262 to 916 s each on 32 vCPUs (Intel Xeon).", "single points of a free atom or molecule in VASP, in several spin states (r²SCAN, r²SCAN+rVV10, PBEsol, RPBE) (1 atoms): 642 s on 16 vCPUs (AMD EPYC).", "r²SCAN single point in VASP, with Bader's charges by critic2 (112 atoms): 186 s on 32 vCPUs (AMD EPYC).", "single points in VASP (r²SCAN, HSE06), 2 runs (111 to 112 atoms): 1,004 to 4,352 s each on 32 vCPUs (AMD EPYC, Intel Xeon).", "single points of a free atom or molecule in VASP, in several spin states (r²SCAN, HSE06) (1 atoms): 798 s on 16 vCPUs (Intel Xeon)."]}